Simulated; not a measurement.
{"material": "Ti₅Ge₃ on AlGaN₂(0001)", "family": "contacts to nitride semiconductors", "design": {"semiconductor": "AlGaN2", "face": "(0001)", "contact": "Ti5Ge3"}, "name": "Ti₅Ge₃ on AlGaN₂(0001)", "semiconductor": "AlGaN2", "semiconductor_face": "(0001)", "contact": "Ti5Ge3", "contact_structure": "Mn₅Si₃ type", "contact_space_group": "P6_3/mcm", "spin": "none, so any magnetic order is left out", "terminating_element": null, "segregated_element": null, "method": "Periodic cells of alternating semiconductor and contact, each with two interfaces and its own orientation of the contact, which takes the strain. The learned potential PET-MAD chose each cell's endings and arrangement. Our DFT code then relaxed all but the semiconductor's middle in r²SCAN (PAW, 480 eV). A barrier joins r²SCAN's Fermi level to the bulk's HSE06 band edges through the electrostatic potential in that middle, with spin–orbit coupling in the valence edge. It is the named face's, and the interface energy is the mean of that face's and the opposite one's. The interface energy is against the bulk semiconductor and the strained contact, whose strain energy is the learned potential's, at the chemical potentials given, which are in the middle of any range that is left free, and against the pure element for any added atoms. That with no reservoir has each cell at the potentials that favour it least, of those that the two crystals allow with the difference between the two mixed elements held as given. A relaxation has settled once its forces are under 0.12 eV/Å and the next step promises under 0.03 eV, or once they are under 0.35 eV/Å and two steps have gained under 0.03 eV.", "check_against_measurements": {"summary": "This method failed its comparison with measurements on such contacts. Against published electron barriers of 13 contacts on GaN and AlN, it was 1.16 eV off (root mean square), though studies of n-type and p-type layers differ by more than that among themselves. Within one study, the difference between two contacts was 1.00 eV off, which is worse than the 0.42 eV of predicting none. AlGaN₂, BN, most compounds and interface energies are unchecked. That comparison came before the search was made to favour stoichiometric faces, and a rerun of most of its cases was still worse than predicting none. The calculated gaps of GaN and AlN are 3.15 and 5.61 eV, against a measured 3.43 (Liu et al., MRS Proceedings) and 6.02 (Physical Review B 82, 075208, 2010). So these values are this method's, and aren't known to be a real contact's.", "properties": {}}, "notes": ["with one cell, the barrier is that of the arrangement found, and another search could give a different one", "across this face the ordered alloy is a stack of pure planes, and each face is tried with only three of its four endings, so which parent compound's layer the contact meets, and a surplus of up to a plane, needn't be a preference", "on this polar face the barrier is rough, as the potential's slope in the semiconductor's middle is followed in a straight line to the face", "every interface is clean and at 0 K; the search lets the outer 3 to 4 Å of each crystal mix, which for a reactive metal can take up most or all of the contact, as that may be only 11 Å thick", "the search is short and can miss the lowest arrangement, and the barriers have no image lowering or band bending", "the k-mesh is shifted to leave out the zone's centre, so states at a band's very edge aren't sampled; a negative barrier means that the Fermi level lies in the band, and its size is rough", "VASP supplied the band edges' small steps from the k-mesh to the true extrema, and the spin–orbit shift", "the two mixed elements' chemical potentials differ as the energies of formation of AlN and GaN do, or as nearly as the contact allows", "in choosing the cells, any more or less N than a stoichiometric face has was priced at whichever end of the semiconductor's range of chemical potentials favours it least", "AlGaN₂ is an ordered crystal, which stands for the alloy with equal parts", "the search could add or remove outer atoms, so the element that meets the contact needn't be the one that usually ends this face"], "caution": "Some of these results are doubtful; see the notes after them.", "electron_barrier_eV": 1.05, "hole_barrier_eV": 3.13, "hse06_band_gap_eV": 4.18, "interface_energy_J_per_m2": 0.07, "interface_energy_with_no_reservoir_J_per_m2": 1.27, "values_are": "means over the cells", "cells_without_a_result": 0, "barrier_standard_error_eV": 0.27, "barrier_standard_error_is": "from the 0.27 eV by which such a contact's cells usually scatter", "chemical_potentials_against_the_elements_eV": {"Al": -2.6, "Ga": -0.65, "N": -0.65, "Ti": -0.61, "Ge": -1.01}, "cells": [{"contact_face": "(11-20)", "contact_strains_percent": [4.9, -3.8], "area_angstrom2": 68.5, "formula": "Al32Ga32Ge19N73Ti39", "electron_barrier_eV": 1.05, "hole_barrier_eV": 3.13, "interface_energy_J_per_m2": 0.07, "rough_electron_barrier_at_the_opposite_face_eV": 1.13, "k_mesh": [6, 2, 1], "largest_force_eV_per_angstrom": 0.017, "relaxation_settled": true, "thickest_mixed_layer_angstrom": 1.3, "contact_atoms": 58, "contact_atoms_over_3.6_angstrom_from_the_semiconductors": 30, "structure_from_the_learned_potential": {"lattice_angstrom": [[0.0, 5.448, 0.0], [-12.582, 0.0, 0.0], [1.582, -1.88, 35.293]], "species": ["Ge", "Ge", "Ti", "Ti", "Ge", "Ge", "Ti", "Ti", "Ge", "N", "Ti", "Ti", "Ti", "Ti", "Ge", "Ti", "Ti", "N", "N", "N", "N", "N", "N", "N", "N", "Ga", "Ga", "Ga", "Ga", "Ga", "Ga", "Ga", "Ga", "N", "N", "N", "N", "N", "N", "N", "N", "Al", "Al", "Al", "Al", "Al", "Al", "Al", "Al", "N", "N", "N", "N", "N", "N", "N", "N", "Ga", "Ga", "Ga", "Ga", "Ga", "Ga", "Ga", "Ga", "N", "N", "N", "N", "N", "N", "N", "N", "Al", "Al", "Al", "Al", "Al", "Al", "Al", "Al", "N", "N", "N", "N", "N", "N", "N", "N", "Ga", "Ga", "Ga", "Ga", "Ga", "Ga", "Ga", "Ga", "N", "N", "N", "N", "N", "N", "N", "N", "Al", "Al", "Al", "Al", "Al", "Al", "Al", "Al", "N", "N", "N", "N", "N", "N", "N", "N", "Ga", "Ga", "Ga", "Ga", "Ga", "Ga", "Ga", "Ga", "N", "N", "N", "N", "N", "Al", "Al", "Al", "Al", "N", "Al", "Al", "N", "N", "Al", "Al", "N", "Ti", "N", "N", "N", "N", "Ti", "Ti", "N", "N", "Ti", "Ti", "N", "Ti", "Ti", "Ti", "Ti", "Ge", "Ge", "Ge", "Ti", "Ti", "Ge", "Ge", "Ti", "Ti", "Ge", "Ti", "Ti", "Ti", "Ti", "Ge", "Ti", "Ti", "Ge", "Ge", "Ti", "Ti", "Ge", "Ge", "Ti", "Ti", "Ge", "Ti", "Ti", "Ti", "Ti", "Ge", "Ti", "Ti"], "cartesian_positions_angstrom": [[-10.092, 4.116, -14.979], [-2.506, 4.119, -14.977], [-0.007, 4.161, -14.677], [-6.298, 1.504, -14.738], [-3.746, 1.455, -14.312], [-8.849, 1.454, -14.31], [-7.754, 3.963, -13.703], [-4.842, 3.967, -13.701], [-0.008, 1.362, -13.546], [-6.296, 2.729, -12.968], [-10.56, 2.798, -12.586], [-2.033, 2.801, -12.581], [-2.454, 0.064, -12.569], [-10.138, 0.063, -12.566], [-0.006, 4.659, -12.203], [-7.59, 1.423, -12.054], [-4.997, 1.424, -12.054], [-6.29, 0.17, -10.708], [-9.432, 0.035, -10.638], [-3.151, 0.033, -10.637], [-10.971, 2.715, -10.568], [-1.611, 2.713, -10.567], [-4.713, 2.682, -10.473], [-7.869, 2.684, -10.471], [0.001, 5.359, -10.398], [-4.743, 4.542, -9.986], [-7.838, 4.543, -9.987], [-0.0, 1.813, -9.953], [-10.945, 4.501, -9.798], [-1.636, 4.5, -9.8], [-9.456, 1.811, -9.801], [-3.126, 1.809, -9.799], [-6.291, 1.877, -9.669], [-7.852, 4.552, -7.986], [-4.729, 4.551, -7.986], [0.0, 1.81, -7.965], [-10.985, 4.53, -7.887], [-1.595, 4.53, -7.887], [-9.442, 1.81, -7.885], [-3.139, 1.809, -7.884], [-6.29, 1.826, -7.807], [0.0, 0.003, -7.329], [-6.291, 5.431, -7.315], [-3.167, 5.441, -7.306], [-9.414, 5.442, -7.306], [-1.558, 2.708, -7.305], [-11.024, 2.708, -7.305], [-4.7, 2.75, -7.3], [-7.881, 2.75, -7.3], [-9.43, -0.002, -5.434], [-11.016, 2.72, -5.434], [-6.292, 5.441, -5.441], [-7.872, 2.736, -5.432], [-3.154, 5.446, -5.435], [-4.712, 2.736, -5.432], [-0.001, 0.001, -5.45], [-1.568, 2.72, -5.434], [-11.01, 4.54, -4.755], [-12.582, 1.811, -4.746], [-7.863, 4.544, -4.74], [-9.439, 1.817, -4.75], [-4.72, 4.544, -4.74], [-6.292, 1.819, -4.76], [-1.573, 4.54, -4.755], [-3.144, 1.817, -4.75], [-11.009, 4.54, -2.798], [-12.582, 1.816, -2.798], [-7.864, 4.54, -2.798], [-9.436, 1.816, -2.798], [-4.718, 4.54, -2.798], [-6.291, 1.816, -2.798], [-1.573, 4.54, -2.798], [-3.145, 1.816, -2.798], [-9.436, 0.0, -2.226], [-11.009, 2.724, -2.226], [-6.291, 5.448, -2.226], [-7.864, 2.724, -2.226], [-3.145, 5.448, -2.226], [-4.718, 2.724, -2.226], [0.0, 0.0, -2.226], [-1.573, 2.724, -2.226], [-9.436, 0.0, -0.334], [-11.009, 2.724, -0.334], [-6.291, 5.448, -0.334], [-7.864, 2.724, -0.334], [-3.145, 5.448, -0.334], [-4.718, 2.724, -0.334], [0.0, 0.0, -0.334], [-1.573, 2.724, -0.334], [-11.009, 4.54, 0.334], [-12.582, 1.816, 0.334], [-7.864, 4.54, 0.334], [-9.436, 1.816, 0.334], [-4.718, 4.54, 0.334], [-6.291, 1.816, 0.334], [-1.573, 4.54, 0.334], [-3.145, 1.816, 0.334], [-11.009, 4.54, 2.3], [-12.582, 1.816, 2.3], [-7.864, 4.54, 2.3], [-9.436, 1.816, 2.3], [-4.718, 4.54, 2.3], [-6.291, 1.816, 2.3], [-1.573, 4.54, 2.3], [-3.145, 1.816, 2.3], [-9.436, 0.0, 2.872], [-11.009, 2.724, 2.872], [-6.291, 5.448, 2.872], [-7.864, 2.724, 2.872], [-3.145, 5.448, 2.872], [-4.718, 2.724, 2.872], [0.0, 0.0, 2.872], [-1.573, 2.724, 2.872], [-9.461, 0.006, 4.792], [-11.01, 2.742, 4.837], [-6.325, 5.441, 4.757], [-7.884, 2.722, 4.779], [-3.114, 5.442, 4.758], [-4.72, 2.719, 4.759], [0.022, 0.007, 4.792], [-1.555, 2.722, 4.779], [-11.01, 4.564, 5.515], [-12.581, 1.807, 5.459], [-7.905, 4.535, 5.42], [-9.439, 1.807, 5.459], [-4.719, 4.562, 5.319], [-6.303, 1.812, 5.368], [-1.533, 4.536, 5.42], [-3.135, 1.812, 5.368], [-4.718, 4.593, 7.258], [-6.274, 1.799, 7.338], [-3.163, 1.799, 7.338], [-7.912, 4.518, 7.398], [-1.524, 4.518, 7.398], [-11.009, 2.713, 7.958], [-4.719, 2.802, 7.74], [-3.101, 5.408, 7.816], [-6.336, 5.408, 7.817], [-11.01, 4.57, 7.567], [-1.632, 2.716, 7.954], [-7.805, 2.715, 7.954], [-9.407, 1.797, 7.498], [-12.611, 1.799, 7.498], [-9.407, 5.435, 8.181], [-0.031, 5.437, 8.182], [-4.72, 2.923, 9.592], [-4.717, 0.977, 9.912], [-3.14, 5.334, 9.703], [-6.294, 5.334, 9.703], [-1.727, 2.628, 9.839], [-7.71, 2.628, 9.84], [-9.541, 2.182, 10.316], [-12.481, 2.182, 10.323], [-0.211, 0.261, 10.108], [-9.224, 0.258, 10.107], [-3.179, 3.572, 10.664], [-6.264, 3.573, 10.671], [-11.009, 3.428, 11.258], [-7.257, 0.865, 11.07], [-2.187, 0.863, 11.077], [-12.377, 4.87, 11.824], [-9.64, 4.862, 11.821], [-4.718, 1.805, 12.188], [-0.947, 2.359, 12.771], [-8.489, 2.359, 12.768], [-11.009, 2.291, 13.025], [-4.716, 4.699, 13.176], [-2.175, 4.817, 13.275], [-7.26, 4.819, 13.272], [-3.148, 2.205, 14.095], [-6.286, 2.207, 14.096], [-11.008, 5.081, 14.069], [-0.464, 3.63, 14.959], [-8.865, 0.875, 14.918], [-8.969, 3.63, 14.957], [-0.57, 0.876, 14.919], [-11.007, 2.218, 15.81], [-3.136, 4.998, 15.757], [-6.297, 4.999, 15.756], [-2.206, 2.28, 16.459], [-7.229, 2.277, 16.459], [-11.007, 4.986, 16.748], [-4.717, 2.331, 16.826], [-0.898, 5.013, 17.231], [-8.535, 5.01, 17.23], [-9.488, 2.26, 17.897], [-12.526, 2.272, 17.896], [-4.717, 5.013, 17.816], [-6.855, 3.638, 18.723], [-2.626, 0.921, 18.742], [-2.58, 3.64, 18.722], [-6.807, 0.919, 18.743], [-4.717, 2.382, 19.487], [-9.506, 4.968, 19.627], [-12.508, 4.979, 19.629]]}, "structure_relaxed_in_r2scan": {"lattice_angstrom": [[0.0, 5.448, 0.0], [-12.582, 0.0, 0.0], [1.574, -1.911, 35.321]], "species": ["Ge", "Ge", "Ti", "Ti", "Ge", "Ge", "Ti", "Ti", "Ge", "N", "Ti", "Ti", "Ti", "Ti", "Ge", "Ti", "Ti", "N", "N", "N", "N", "N", "N", "N", "N", "Ga", "Ga", "Ga", "Ga", "Ga", "Ga", "Ga", "Ga", "N", "N", "N", "N", "N", "N", "N", "N", "Al", "Al", "Al", "Al", "Al", "Al", "Al", "Al", "N", "N", "N", "N", "N", "N", "N", "N", "Ga", "Ga", "Ga", "Ga", "Ga", "Ga", "Ga", "Ga", "N", "N", "N", "N", "N", "N", "N", "N", "Al", "Al", "Al", "Al", "Al", "Al", "Al", "Al", "N", "N", "N", "N", "N", "N", "N", "N", "Ga", "Ga", "Ga", "Ga", "Ga", "Ga", "Ga", "Ga", "N", "N", "N", "N", "N", "N", "N", "N", "Al", "Al", "Al", "Al", "Al", "Al", "Al", "Al", "N", "N", "N", "N", "N", "N", "N", "N", "Ga", "Ga", "Ga", "Ga", "Ga", "Ga", "Ga", "Ga", "N", "N", "N", "N", "N", "Al", "Al", "Al", "Al", "N", "Al", "Al", "N", "N", "Al", "Al", "N", "Ti", "N", "N", "N", "N", "Ti", "Ti", "N", "N", "Ti", "Ti", "N", "Ti", "Ti", "Ti", "Ti", "Ge", "Ge", "Ge", "Ti", "Ti", "Ge", "Ge", "Ti", "Ti", "Ge", "Ti", "Ti", "Ti", "Ti", "Ge", "Ti", "Ti", "Ge", "Ge", "Ti", "Ti", "Ge", "Ge", "Ti", "Ti", "Ge", "Ti", "Ti", "Ti", "Ti", "Ge", "Ti", "Ti"], "cartesian_positions_angstrom": [[-10.109, 4.178, -15.008], [-2.475, 4.178, -15.008], [-0.001, 3.891, -14.575], [-6.292, 1.583, -14.788], [-3.761, 1.511, -14.328], [-8.822, 1.511, -14.328], [-7.737, 4.052, -13.729], [-4.847, 4.052, -13.729], [-0.001, 1.376, -13.57], [-6.292, 2.822, -12.977], [-10.523, 2.828, -12.619], [-2.06, 2.828, -12.619], [-2.477, 0.091, -12.572], [-10.106, 0.091, -12.572], [-0.0, 4.771, -12.204], [-7.577, 1.499, -12.075], [-5.006, 1.498, -12.075], [-6.291, 0.168, -10.626], [-9.434, 0.03, -10.618], [-3.148, 0.03, -10.618], [-10.98, 2.716, -10.567], [-1.602, 2.716, -10.567], [-4.728, 2.687, -10.414], [-7.854, 2.687, -10.414], [-0.0, 5.366, -10.362], [-4.751, 4.552, -9.996], [-7.831, 4.552, -9.996], [-0.0, 1.822, -9.958], [-10.945, 4.497, -9.816], [-1.637, 4.497, -9.816], [-9.46, 1.816, -9.824], [-3.122, 1.816, -9.824], [-6.291, 1.869, -9.654], [-7.856, 4.554, -7.951], [-4.727, 4.554, -7.951], [-0.0, 1.815, -7.94], [-10.985, 4.528, -7.873], [-1.597, 4.528, -7.873], [-9.446, 1.808, -7.869], [-3.136, 1.807, -7.869], [-6.291, 1.823, -7.766], [0.0, 0.002, -7.346], [-6.291, 5.43, -7.313], [-3.168, 5.442, -7.313], [-9.414, 5.443, -7.313], [-1.562, 2.708, -7.313], [-11.02, 2.708, -7.313], [-4.698, 2.75, -7.31], [-7.883, 2.75, -7.31], [-9.432, -0.002, -5.42], [-11.016, 2.719, -5.421], [-6.291, 5.439, -5.418], [-7.873, 2.734, -5.417], [-3.15, 5.446, -5.42], [-4.709, 2.734, -5.417], [-0.0, -0.001, -5.442], [-1.566, 2.719, -5.421], [-11.01, 4.539, -4.766], [-12.582, 1.808, -4.757], [-7.863, 4.542, -4.75], [-9.439, 1.816, -4.76], [-4.718, 4.542, -4.75], [-6.291, 1.818, -4.773], [-1.571, 4.539, -4.766], [-3.143, 1.816, -4.76], [-11.009, 4.54, -2.798], [-12.582, 1.816, -2.798], [-7.864, 4.54, -2.798], [-9.436, 1.816, -2.798], [-4.718, 4.54, -2.798], [-6.291, 1.816, -2.798], [-1.573, 4.54, -2.798], [-3.145, 1.816, -2.798], [-9.436, 0.0, -2.226], [-11.009, 2.724, -2.226], [-6.291, 5.448, -2.226], [-7.864, 2.724, -2.226], [-3.145, 5.448, -2.226], [-4.718, 2.724, -2.226], [0.0, 0.0, -2.226], [-1.573, 2.724, -2.226], [-9.436, 0.0, -0.334], [-11.009, 2.724, -0.334], [-6.291, 5.448, -0.334], [-7.864, 2.724, -0.334], [-3.145, 5.448, -0.334], [-4.718, 2.724, -0.334], [0.0, 0.0, -0.334], [-1.573, 2.724, -0.334], [-11.009, 4.54, 0.334], [-12.582, 1.816, 0.334], [-7.864, 4.54, 0.334], [-9.436, 1.816, 0.334], [-4.718, 4.54, 0.334], [-6.291, 1.816, 0.334], [-1.573, 4.54, 0.334], [-3.145, 1.816, 0.334], [-11.009, 4.54, 2.3], [-12.582, 1.816, 2.3], [-7.864, 4.54, 2.3], [-9.436, 1.816, 2.3], [-4.718, 4.54, 2.3], [-6.291, 1.816, 2.3], [-1.573, 4.54, 2.3], [-3.145, 1.816, 2.3], [-9.436, 0.0, 2.872], [-11.009, 2.724, 2.872], [-6.291, 5.448, 2.872], [-7.864, 2.724, 2.872], [-3.145, 5.448, 2.872], [-4.718, 2.724, 2.872], [0.0, 0.0, 2.872], [-1.573, 2.724, 2.872], [-9.458, -0.001, 4.779], [-11.009, 2.738, 4.813], [-6.319, 5.44, 4.748], [-7.879, 2.725, 4.762], [-3.117, 5.44, 4.748], [-4.718, 2.717, 4.746], [0.021, -0.0, 4.779], [-1.557, 2.725, 4.762], [-11.009, 4.557, 5.522], [-12.585, 1.804, 5.457], [-7.898, 4.535, 5.439], [-9.433, 1.804, 5.457], [-4.718, 4.555, 5.349], [-6.303, 1.811, 5.386], [-1.538, 4.535, 5.439], [-3.134, 1.811, 5.386], [-4.718, 4.578, 7.271], [-6.282, 1.8, 7.327], [-3.154, 1.8, 7.327], [-7.906, 4.521, 7.399], [-1.53, 4.522, 7.399], [-11.009, 2.684, 7.942], [-4.718, 2.78, 7.795], [-3.109, 5.414, 7.863], [-6.327, 5.414, 7.863], [-11.009, 4.553, 7.558], [-1.624, 2.711, 7.976], [-7.812, 2.711, 7.976], [-9.407, 1.794, 7.441], [-12.611, 1.794, 7.441], [-9.408, 5.449, 8.186], [-0.028, 5.448, 8.186], [-4.718, 2.872, 9.634], [-4.718, 0.932, 10.002], [-3.137, 5.314, 9.742], [-6.299, 5.314, 9.742], [-1.668, 2.644, 9.85], [-7.768, 2.644, 9.849], [-9.592, 2.187, 10.351], [-12.426, 2.187, 10.351], [-0.186, 0.275, 10.107], [-9.25, 0.275, 10.107], [-3.173, 3.538, 10.726], [-6.263, 3.537, 10.726], [-11.009, 3.452, 11.258], [-7.316, 0.856, 11.046], [-2.12, 0.856, 11.046], [-12.382, 4.878, 11.826], [-9.635, 4.878, 11.826], [-4.718, 1.838, 12.234], [-0.961, 2.437, 12.79], [-8.474, 2.438, 12.79], [-11.009, 2.295, 13.03], [-4.718, 4.695, 13.164], [-2.177, 4.844, 13.304], [-7.259, 4.844, 13.304], [-3.162, 2.231, 14.123], [-6.274, 2.231, 14.122], [-11.008, 5.134, 14.065], [-0.439, 3.662, 14.975], [-8.849, 0.905, 14.922], [-8.996, 3.662, 14.974], [-0.586, 0.905, 14.922], [-11.008, 2.204, 15.828], [-3.141, 5.058, 15.786], [-6.294, 5.058, 15.786], [-2.217, 2.338, 16.464], [-7.218, 2.338, 16.464], [-11.008, 4.969, 16.758], [-4.718, 2.335, 16.854], [-0.887, 5.058, 17.252], [-8.548, 5.058, 17.252], [-9.464, 2.355, 17.879], [-12.553, 2.355, 17.88], [-4.718, 5.039, 17.823], [-6.862, 3.672, 18.734], [-2.622, 0.953, 18.747], [-2.574, 3.672, 18.735], [-6.814, 0.953, 18.746], [-4.718, 2.387, 19.504], [-9.488, 5.008, 19.656], [-12.529, 5.008, 19.656]]}}], "notes_on_the_results": {"notes": ["in cell 1 the two interfaces together hold much more N than the semiconductor's formula gives, as the search could add and remove atoms; a real contact with less N to draw on could have another barrier", "the search could add or remove atoms at the chemical potentials given, as if from a reservoir, and the interface energy includes what that gained; had the two crystals been their only source, with pure elements left over or the alloy's proportions shifted, the same cells would give 1.27 J/m², or less if those elements reacted in turn"]}, "run_times": ["structure search with the learned potential PET-MAD (195 atoms): 809 s on 16 vCPUs (AMD EPYC).", "r²SCAN relaxation in our DFT code (195 atoms): 579 s on 16 vCPUs (AMD EPYC).", "r²SCAN single point in our DFT code (195 atoms): 1,538 s on 16 vCPUs (Intel Xeon)."]}